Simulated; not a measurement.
{"formula": "Lu11Y5O24", "space_group": "C2", "property": "electronic permittivity and Born charges", "method": {"name": "HSE06 perturbation theory, with the ions held, on the structure from r²SCAN", "program": "dft", "known_error": "In our tests of HSE06 on 19 crystals without moments, the electronic permittivity was typically 2% from the measured one, and at worst 35% too low."}, "notes": ["The indices and the reflectance, at normal incidence, hold well below the gap and above the vibrations, and the polarisability is by Clausius and Mossotti's relation. A single permittivity is a mean over directions, and the single index and the reflectance follow from the mean electronic permittivity. The principal indices are listed lowest first, and the birefringence is their spread.", "Tensors have x along a and y in the plane of a and b, and a Born tensor is that of the atom at its site's listed position, with a row for each direction of the field. An element's sites are numbered in the structure's order.", "The structure's stability wasn't tested in HSE06.", "The remaining notes are on the crystal's structure and ground state.", "The gap in r²SCAN is typically 20 to 30% too narrow, by our tests."], "caution": "Some of these results are doubtful; see the notes after them.", "structure": {"cell": {"a": 14.745, "b": 10.435, "c": 10.433, "beta": 134.96}, "sites": [["Lu", "2a", 0, 0, 0], ["Lu", "2a", 0, 0.5003, 0], ["Lu", "2b", 0, 0.4363, 0.5], ["Lu", "4c", 0.0318, 0.219, 0.7824], ["Lu", "4c", 0.0324, 0.7177, 0.2821], ["Lu", "4c", 0.2493, 0.4687, 0.0307], ["Lu", "4c", 0.2495, 0.4681, 0.5318], ["Y", "2b", 0, 0.9371, 0.5], ["Y", "4c", 0.2494, 0.2176, 0.2493], ["Y", "4c", 0.2491, 0.7194, 0.2482], ["O", "4c", 0.1065, 0.3486, 0.0071], ["O", "4c", 0.1066, 0.5877, 0.5071], ["O", "4c", 0.1064, 0.8488, 0.2059], ["O", "4c", 0.1088, 0.0901, 0.7104], ["O", "4c", 0.1187, 0.6183, 0.9756], ["O", "4c", 0.1195, 0.1182, 0.2631], ["O", "4c", 0.1196, 0.3175, 0.4768], ["O", "4c", 0.1208, 0.8172, 0.766], ["O", "4c", 0.1502, 0.0747, 0.0201], ["O", "4c", 0.15, 0.3626, 0.7804], ["O", "4c", 0.151, 0.5749, 0.2811], ["O", "4c", 0.1527, 0.8593, 0.5208]], "relaxed_in": "r²SCAN", "starting_structure": "a guess, made by putting other elements into another crystal's structure, and relaxing or resizing it with learned potentials"}, "values": {"electronic_permittivity": 3.6, "refractive_index": 1.9, "principal_refractive_indices": [1.896, 1.897, 1.897], "birefringence": 0.001, "reflectance_below_the_gap": 0.096, "electronic_polarisability_Å3_per_formula_unit": 62.9, "electronic_permittivity_tensor": [[3.6, 0, 0], [0, 3.6, 0], [0, 0, 3.6]], "born_charges_e": [{"site": "Lu1", "mean": 3.52, "tensor": [[3.25, 0, 0.15], [0, 3.35, 0], [0.1, 0, 3.97]]}, {"site": "Lu2", "mean": 3.53, "tensor": [[3.98, 0, 0.08], [0, 3.36, 0], [0.13, 0, 3.24]]}, {"site": "Lu3", "mean": 3.52, "tensor": [[3.97, 0, 0.09], [0, 3.34, 0], [0.14, 0, 3.26]]}, {"site": "Lu4", "mean": 3.52, "tensor": [[3.54, 0.28, -0.18], [0.24, 3.49, -0.24], [-0.18, -0.28, 3.53]]}, {"site": "Lu5", "mean": 3.53, "tensor": [[3.53, -0.26, -0.17], [-0.22, 3.5, 0.23], [-0.17, 0.26, 3.55]]}, {"site": "Lu6", "mean": 3.53, "tensor": [[3.44, 0.23, 0.07], [0.27, 3.73, 0.28], [0.07, 0.25, 3.41]]}, {"site": "Lu7", "mean": 3.53, "tensor": [[3.41, -0.25, 0.07], [-0.28, 3.75, -0.27], [0.07, -0.23, 3.42]]}, {"site": "Y1", "mean": 3.63, "tensor": [[3.35, 0, 0.13], [0, 3.48, 0], [0.08, 0, 4.06]]}, {"site": "Y2", "mean": 3.75, "tensor": [[3.32, 0.58, -0.04], [0.58, 3.75, -0.02], [0, 0.03, 4.18]]}, {"site": "Y3", "mean": 3.76, "tensor": [[4.19, 0.02, 0.02], [-0.03, 3.76, 0.61], [-0.02, 0.6, 3.33]]}, {"site": "O1", "mean": -2.39, "tensor": [[-2.32, 0.35, 0.06], [0.24, -2.63, -0.04], [0.02, 0.01, -2.22]]}, {"site": "O2", "mean": -2.39, "tensor": [[-2.33, -0.35, 0.05], [-0.24, -2.63, 0.04], [0.02, -0.01, -2.21]]}, {"site": "O3", "mean": -2.39, "tensor": [[-2.22, 0.01, 0.02], [-0.04, -2.63, 0.24], [0.05, 0.36, -2.33]]}, {"site": "O4", "mean": -2.41, "tensor": [[-2.26, -0.01, 0.02], [0.04, -2.65, -0.24], [0.05, -0.33, -2.32]]}, {"site": "O5", "mean": -2.39, "tensor": [[-2.24, 0.08, -0.14], [0.14, -2.31, 0.2], [-0.25, 0.18, -2.62]]}, {"site": "O6", "mean": -2.39, "tensor": [[-2.63, 0.19, -0.25], [0.2, -2.31, 0.14], [-0.14, 0.09, -2.23]]}, {"site": "O7", "mean": -2.39, "tensor": [[-2.23, -0.08, -0.14], [-0.14, -2.3, -0.2], [-0.25, -0.19, -2.63]]}, {"site": "O8", "mean": -2.39, "tensor": [[-2.63, -0.19, -0.25], [-0.2, -2.31, -0.16], [-0.14, -0.1, -2.23]]}, {"site": "O9", "mean": -2.39, "tensor": [[-2.69, 0.13, 0.18], [0.23, -2.23, -0.14], [0.13, -0.08, -2.25]]}, {"site": "O10", "mean": -2.39, "tensor": [[-2.25, 0.07, 0.14], [0.13, -2.23, -0.23], [0.18, -0.13, -2.69]]}, {"site": "O11", "mean": -2.39, "tensor": [[-2.25, -0.07, 0.14], [-0.13, -2.24, 0.24], [0.19, 0.13, -2.67]]}, {"site": "O12", "mean": -2.41, "tensor": [[-2.67, -0.15, 0.19], [-0.24, -2.28, 0.14], [0.15, 0.08, -2.28]]}]}, "ground_state": {"method": "r²SCAN", "program": "dft", "energy_above_hull_meV_per_atom": 2, "magnetic_order": "none"}, "notes_on_the_results": {"notes": ["Those differ slightly, which adds to the error of any difference between the runs, and can by itself fail a check.", "The field's k-mesh was a little too coarse. So HSE06's response is corrected by two thirds of the change that r²SCAN shows from that mesh to a converged one, since HSE06's electronic permittivity changed by about that share in our tests. Uncorrected, the mean electronic permittivity is 3.56."]}, "run_times": {"this_property": ["HSE06 single point (40 atoms, 4 k-points): 34 s on 16 vCPUs (AMD EPYC).", "HSE06 DFPT permittivity and Born charges with their ground state (40 atoms, 4 k-points): 21 min on 16 vCPUs (AMD EPYC).", "r²SCAN DFPT permittivity and Born charges with their ground state (40 atoms, 4 k-points): 2.1 min on 16 vCPUs (AMD EPYC).", "r²SCAN DFPT permittivity and Born charges with their ground state (40 atoms, 24 k-points, further k-points of its own for the field's response): 77 s on 16 vCPUs (AMD EPYC).", "Together these used 6.7 vCPU-hours."]}}